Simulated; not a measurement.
{"formula": "NiRhCm2O6", "space_group": "P2_1/c", "property": "Bader charges", "method": {"name": "r²SCAN+U (U = 2.4 eV on Ni), with Bader's analysis of the density", "program": "our DFT code", "known_error": "In our tests on over 100 crystals, our DFT code's and VASP's mean charges of an element differed by 0.01 e in the median, and by about 0.3 e at most, in perchlorates, where our DFT code's match a calculation with all the electrons."}, "notes": ["A Bader charge is not an oxidation state: in a salt it's usually smaller, and in an alloy it also counts how the atoms share the space.", "Our own script averages the atoms' charges, and gives any maximum of the density on a bond between two like atoms of a non-metal or metalloid to those atoms.", "Electrons between the atoms, as in an electride, count as an atom's unless the density has a maximum there.", "The values leave out spin–orbit coupling.", "The remaining notes are on the crystal's structure and ground state.", "Nearly all the compounds of Cm from which the hull is built are copies of like elements' compounds, so a missing competing phase is likelier than usual.", "The magnetic orders were compared without spin–orbit coupling, which is strong on Rh, and can change which is lowest.", "r²SCAN+U can choose the wrong magnetic order, or give one to a crystal that really has none."], "caution": "The crystal's structure or ground state is in some doubt; see the notes after the results.", "values": {"mean_charges_e": {"Ni": 1.33, "Rh": 1.49, "Cm": 2.16, "O": -1.19}, "mean_basin_volumes_Å3": {"Ni": 8.4, "Rh": 10.8, "Cm": 15.9, "O": 11.2}}, "structure": {"cell": {"a": 5.383, "b": 5.718, "c": 9.372, "beta": 124.95}, "sites": [["Ni", "2a", 0, 0, 0], ["Rh", "2d", 0.5, 0, 0.5], ["Cm", "4e", 0.2294, 0.0709, 0.7492], ["O", "4e", 0.1407, 0.1947, 0.4478], ["O", "4e", 0.2599, 0.7016, 0.4463], ["O", "4e", 0.3585, 0.0318, 0.252]], "relaxed_in": "r²SCAN+U (U = 2.4 eV on Ni)", "starting_structure": "a guess, made by putting other elements into another crystal's structure, with its cell estimated from like compounds, by learned potentials and a fit to DFT's volumes"}, "ground_state": {"method": "r²SCAN+U", "program": "our DFT code", "energy_above_hull_meV_per_atom": 0, "magnetic_order": "ferrimagnetic", "kind_of_order_is_decided_in_this_method": false}, "notes_on_the_results": {"notes": ["The remaining notes are on the crystal's structure and ground state.", "The magnetic order is undecided, since the lowest states are too close to rank with confidence.", "The crystal comes out as a metal with its U, which suits insulators: a U favours moments, and an order of charges or orbitals that would open a gap can be missed."]}, "run_times": {"this_property": ["Our DFT code, r²SCAN+U single point with Bader charges (20 atoms, 400 k-points, spin-polarised): 3.0 min on 16 vCPUs (Intel Xeon)."]}}